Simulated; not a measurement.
{"formula": "Ni2HfGa", "space_group": "Fm-3m", "property": "shifts of the vibrations at Γ with pressure", "method": {"name": "harmonic modes at Γ, from force constants by perturbation theory in r²SCAN, in cells with 2% less and more volume, with the shape and atoms relaxed", "program": "The DFT code, with our own scripts for the modes and their slopes", "known_error": "In our only test on a metal, Sb, the slope was nearly twice the measured one, while in 14 insulators without moments, half of 62 measured slopes, all under 10 cm⁻¹ per GPa, were met within 0.4."}, "notes": ["A Grüneisen parameter is −d ln ν/d ln V, and a slope is that times the frequency over the bulk modulus, both at zero pressure and 0 K.", "In our tests, two codes' Grüneisen parameters differed by up to 0.15 for lines above 170 cm⁻¹, and mostly by up to 0.4 for those from 90 to 150, and none under 90 was compared. For a line near 90 cm⁻¹ that pressure softens fast, they were −5.9 and −4.4.", "In our tests on 20 non-magnetic metals in r²SCAN, 1.5 times the k-points along each axis changed the highest line's Grüneisen parameter by 3% or less in 18, and by 10 and 14% in the other two.", "The k-points can move a metal's low modes far: in our tests a denser mesh raised one by half in one metal, and made a large imaginary one real in another.", "The values leave out spin–orbit coupling.", "The remaining notes are on the crystal's structure and ground state.", "A real form can lie above another if it is made at high pressure or temperature. DFT can also misrank two forms, as r²SCAN puts rutile above anatase, and hcp Co above bcc."], "caution": "Some of these results are doubtful; see the notes after them.", "values": {"highest_mode_slope_cm-1_per_GPa": 2.3, "highest_mode_gruneisen_parameter": 2.07, "least_gruneisen_parameter_of_modes_from_50_cm-1": 2.03, "modes": [{"frequency_cm-1": 104, "symmetry": "T2g", "allowed_in": "Raman", "gruneisen_parameter": 4.2, "slope_cm-1_per_GPa": 2.5, "kinetic_energy_and_motion": "Ni 100%"}, {"frequency_cm-1": 181, "symmetry": "T1u", "allowed_in": "infrared", "gruneisen_parameter": 2.03, "slope_cm-1_per_GPa": 2.1, "kinetic_energy_and_motion": "Ga 77%, Hf 23%"}, {"frequency_cm-1": 197, "symmetry": "T1u", "allowed_in": "infrared", "gruneisen_parameter": 2.07, "slope_cm-1_per_GPa": 2.3, "kinetic_energy_and_motion": "Ni 67%, Hf 29%"}], "bulk_modulus_GPa": 177}, "structure": {"cell": {"a": 6.024}, "sites": [["Ni", "8c", 0.25, 0.25, 0.25], ["Hf", "4a", 0, 0, 0], ["Ga", "4b", 0.5, 0.5, 0.5]], "relaxed_in": "r²SCAN", "starting_structure": "a measured one from the Crystallography Open Database"}, "ground_state": {"method": "r²SCAN", "program": "dft", "energy_above_hull_meV_per_atom": 56, "magnetic_order": "none"}, "notes_on_the_results": {"notes": ["If it's really a metal, free electrons largely hide the infrared lines.", "A separate calculation of its harmonic spectrum, by frozen waves, found no imaginary mode at its own wavevectors.", "The remaining notes are on the crystal's structure and ground state.", "The crystal lies 56 meV per atom above another structure of this formula, one from Alexandria in space group P6_3/mmc."]}, "run_times": {"this_property": ["r²SCAN relaxation in a fixed cell, 3 runs (4 atoms, 16×16×16 k-mesh, 1 step): 12 to 13 s each on 4 vCPUs (AMD EPYC), summing to 37 s.", "r²SCAN DFPT Γ-point phonons with their ground state, 3 runs (4 atoms, 16×16×16 k-mesh): 2.6 to 3.0 min each on 16 vCPUs (AMD EPYC), summing to 8.5 min.", "Together these used 2.3 vCPU-hours."]}}